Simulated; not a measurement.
{"property": "hyperfine couplings of a paramagnetic defect, as ESR and ENDOR would see them", "host": "zinc-blende GaAs", "formula": "GaAs", "defect": "As on a site of Ga next to Be on a site of Ga", "symbol": "As_Ga–Be_Ga", "charge": 0, "spin_S": "1/2", "method": "Every coupling is calculated by DFT, and not measured, in the plane-wave PAW program VASP 6.6.1 (a patched build), with the tensors as in Szász, Hornos, Marsman and Gali (Phys. Rev. B 88, 075202). Each is under its method's name: the screened hybrid HSE06; DD-PBE0, an unscreened hybrid with a share of 1/ε∞ = 0.086 of exact exchange (with ε∞ from r²SCAN in our DFT code); the meta-GGA r²SCAN; or the GGA PBEsol. With less exact exchange a trapped carrier tends to spread further. The cell has 216 sites, on r²SCAN's lattice from our DFT code, with one mean-value k-point, a cutoff of 400 eV and the PAW files As_GW, Be_sv and Ga_GW. The starting structure and the spin came from an earlier search over sites, shapes and spins, in r²SCAN and HSE06 in our DFT code. HSE06 relaxed it at that spin, aiming at forces under 0.05 eV/Å. Each method was then made self-consistent at that one structure and spin, from HSE06's orbitals. To show the one k-point's error, which is probably smaller in the hybrids, PBEsol was also run on a 2×2×2 Monkhorst–Pack mesh. It leaves out the frozen core's polarisation at As and Ga. No quadrupole coupling is given for Ga, as the field gradient there depends too much on the PAW file or on spin–orbit coupling. The calculation is scalar-relativistic, with no spin–orbit coupling, and so has no g shift and no orbital term. It has no vibrations either. Nuclear spins, moments and abundances are from EasySpin's table, after Stone (IAEA INDC(NDS)-0658 and 0650).", "lab_check": "For nuclei other than transition-metal guests' own, the method passed its check against 73 measured couplings of 45 centres: HSE06's median error in a coupling's size was 7%, with 65 within 30%. DD-PBE0's was 7%, r²SCAN's 10% and PBEsol's 19%. HSE06's median error in 16 measured quadrupole couplings' sizes was 8%, and 58 of 71 centres had the point group of their source's model. Signs weren't checked, and many of the measured values were read from abstracts or from others' tables. Another 8 measured centres have no finished calculation.", "known_error": "In tests in HSE06 on a few centres, the largest coupling of the atom with the most spin changed by up to 7% in a cell twice as large (5 centres, in SiC, AlN, Si₃N₄ and HfO₂), by up to 3% with a higher cutoff and finer grids (9 centres), and by under 1% when relaxed further (10). In the first two of those tests, weaker couplings changed by up to 11% and 6%. All of those were at the Γ point. For five more centres in smaller cells of InGaZnO₄, In₂O₃ and ZnO, three of them at a mean-value point, the higher cutoff and finer grids changed none by over 4%. In narrower gaps the spin reaches further, and the errors are larger: for Se⁺ in Si, in PBEsol, 512 sites on a mesh changed the nearest Si's coupling by about 20%, and a weaker one by over a factor of two. Each PAW file was tested on a few small radicals or free ions, against all-electron X2C in PySCF in the same functional, with the coupling's operator by our own code. Each isotope below has VASP's error in a for the worst test with s-like spin, and for the worst with pure p or d spin, whose a comes from polarisation alone, where there was such a test. Those errors are percentages of the all-electron HSE06 value, and a positive one lies on the side away from zero. With p or d spin, much of r²SCAN's and PBEsol's difference from HSE06 in a is this error in the core's treatment, so b and the atoms' spins compare the functionals more fairly. The field gradients weren't tested in that way. Quadrupole couplings of B, Zn, Ga, Ge and In may be somewhat off. Searching 61 defects again, with three times the random moves, found a lower state at 7 of their 183 stable charges (4%).", "definitions": "Couplings are for H = S·A·I, with the state's whole spin S, and include the sign of the isotope's magnetic moment. The isotropic part a is the contact term. The axial part b is half of the dipolar principal value of largest size, so an axial tensor has a + 2b along its axis and a − b across it. At g = 2, 28.0 MHz splits a line by 1 mT. Vzz is the electric field gradient's principal value of largest size, and η is |Vxx − Vyy|/|Vzz|. In the methods other than HSE06, b and Vzz are from the principal values whose axes lie nearest to HSE06's. An atom's spin is the net spin, in electrons, of all the space that is nearer to it than to any other atom, so a vacancy's is shared among its neighbours. The parts by angular momentum are those within its PAW sphere, which misses much of a diffuse orbital and can take in some of a neighbour's. Places are in Å from the defect's middle. They and the axes are in the Cartesian frame of the primitive cell below. A small v is a vacancy.", "notes": ["The quadrupole coupling of Be may be somewhat too large, through its PAW file.", "In r²SCAN the a of Be is a little rough. "], "structure_in_HSE06": {"in_words": "One As lies on a 4-fold site of Ga, with 4 As at 2.52 to 2.58 Å. One Be lies on a 4-fold site of Ga, with 4 As at 2.27 to 2.29 Å. Those two atoms are 3.99 Å apart.", "atoms_as_element_x_y_z_spin": ["As -1.41 -0.03 1.41 0.04", "Be 1.41 0.03 -1.41 0.01", "As 2.72 1.32 -0.08 0.00", "As 0.07 1.32 -2.73 0.00", "As 2.70 -1.33 -2.71 0.01", "As 0.11 -1.36 -0.13 0.18", "As -2.87 1.45 -0.01 0.14", "As 0.01 1.47 2.87 0.14", "As -2.94 -1.48 2.91 0.21"]}, "spin_on_all_atoms_by_element": {"HSE06": {"As": 0.85, "Be": 0.01, "Ga": 0.14}, "DD-PBE0": {"As": 0.83, "Be": 0.01, "Ga": 0.15}, "r²SCAN": {"As": 0.86, "Be": 0.01, "Ga": 0.13}, "PBEsol": {"As": 0.81, "Be": 0.01, "Ga": 0.18}, "PBEsol on the mesh": {"As": 0.81, "Be": 0.01, "Ga": 0.18}}, "isotopes": {"⁷⁵As": {"I": "3/2", "γ/2π_MHz/T": 7.315, "Q_barn": 0.314, "natural_abundance_percent": 100.0, "tests_on_radicals": {"with s-like spin": {"all_electron_a_in_HSE06_MHz": 1127, "VASP's_error_percent": {"HSE06": 2, "r²SCAN": -3, "PBEsol": 3}}, "with pure p spin": {"all_electron_a_in_HSE06_MHz": -25.0, "VASP's_error_percent": {"HSE06": 43, "r²SCAN": 218, "PBEsol": -30}}, "VASP's_error_in_b_in_HSE06_percent": 1}}, "⁹Be": {"I": "3/2", "γ/2π_MHz/T": -5.983, "Q_barn": 0.0529, "natural_abundance_percent": 100.0, "tests_on_radicals": {"with s-like spin": {"all_electron_a_in_HSE06_MHz": -180, "VASP's_error_percent": {"HSE06": 0, "r²SCAN": -8, "PBEsol": 1}}, "VASP's_error_in_b_in_HSE06_percent": -4}}, "⁶⁹Ga": {"I": "3/2", "γ/2π_MHz/T": 10.248, "Q_barn": 0.171, "natural_abundance_percent": 60.108, "tests_on_radicals": {"with s-like spin": {"all_electron_a_in_HSE06_MHz": 1783, "VASP's_error_percent": {"HSE06": 1, "r²SCAN": -4, "PBEsol": 1}}, "with pure p spin": {"all_electron_a_in_HSE06_MHz": -310, "VASP's_error_percent": {"HSE06": 6, "r²SCAN": 39, "PBEsol": 2}}, "VASP's_error_in_b_in_HSE06_percent": 3}}}, "about_the_shells": "No symmetry was imposed on the runs. The approximate point group has those of the crystal's operations that keep the nearby atoms within 0.07 Å (0.2 Å in a flexible network, if its bonds match), and the main spins and their couplings within 15%, in HSE06 or on a mesh if one was run. Spins and tensors are averaged over it, since the supercell and its k-point often have less symmetry than the defect. Where they split like nuclei by more than that, the group found is too low. A shell is the nuclei of one element that lie about as far from the defect's middle and whose principal values match within about 5% of the largest, by symmetry or by chance. Its values are their mean, and its place, neighbours and axis are those of one of them. Only the defect's own atoms, those with the most spin and the most strongly coupled are given, and none that lies nearly as close to the defect's image in the next cell. The values are for one frozen structure, whose spin can be gathered on fewer atoms than ESR finds. A real centre that hops or tunnels between like distortions shows their average, and one on another of the host's sites may differ.", "approximate_point_group": "Cs", "shells": [{"nucleus": "⁷⁵As", "count": 1, "role": "the defect's own", "place_Å": "-1.41 -0.03 1.41", "from_the_nearest_atom_with_the_most_spin_Å": 2.58, "neighbours": "4 As at 2.52 to 2.58 Å", "spin_on_each_atom": {"HSE06": 0.043, "DD-PBE0": 0.065, "r²SCAN": 0.048, "PBEsol": 0.082, "PBEsol on the mesh": 0.081}, "spin_in_its_sphere_in_HSE06": {"s": 0.112, "p": -0.04, "d": 0.001}, "isotropic_a_MHz": {"HSE06": 2821, "DD-PBE0": 2554, "r²SCAN": 2696, "PBEsol": 2312, "PBEsol on the mesh": 2332}, "axial_b_MHz": {"HSE06": 3.75, "DD-PBE0": 2.34, "r²SCAN": 3.81, "PBEsol": 1.35, "PBEsol on the mesh": 0.66}, "principal_values_in_HSE06_MHz": [2828, 2821, 2813], "quadrupole_coupling_eQVzz/h_MHz": {"HSE06": -19.4, "DD-PBE0": -18.0, "r²SCAN": -17.8, "PBEsol": -17.0, "PBEsol on the mesh": -15.6}, "η_in_HSE06": 0.04}, {"nucleus": "⁹Be", "count": 1, "role": "the defect's own", "place_Å": "1.41 0.03 -1.41", "from_the_nearest_atom_with_the_most_spin_Å": 6.31, "neighbours": "4 As at 2.27 to 2.29 Å", "spin_on_each_atom": {"HSE06": 0.011, "DD-PBE0": 0.011, "r²SCAN": 0.009, "PBEsol": 0.012, "PBEsol on the mesh": 0.01}, "spin_in_its_sphere_in_HSE06": {"p": 0.001}, "isotropic_a_MHz": {"HSE06": 0.08, "DD-PBE0": -0.07, "r²SCAN": 0.35, "PBEsol": -0.21, "PBEsol on the mesh": 0.09}, "axial_b_MHz": {"HSE06": -0.18, "DD-PBE0": -0.18, "r²SCAN": -0.18, "PBEsol": -0.17, "PBEsol on the mesh": -0.15}, "principal_values_in_HSE06_MHz": [0.31, -0.29, 0.23], "axis_of_b_in_HSE06": "0.47 0.75 -0.47", "quadrupole_coupling_eQVzz/h_MHz": {"HSE06": 0.18, "DD-PBE0": 0.18, "r²SCAN": 0.17, "PBEsol": 0.17, "PBEsol on the mesh": 0.18}}, {"nucleus": "⁷⁵As", "count": 1, "role": "the one with the most spin in HSE06", "place_Å": "-2.94 -1.48 2.91", "neighbours": "3 Ga at 2.46 to 2.47 Å and 1 As at 2.58 Å", "spin_on_each_atom": {"HSE06": 0.206, "DD-PBE0": 0.185, "r²SCAN": 0.203, "PBEsol": 0.165, "PBEsol on the mesh": 0.161}, "spin_in_its_sphere_in_HSE06": {"s": 0.013, "p": 0.102}, "isotropic_a_MHz": {"HSE06": 258, "DD-PBE0": 219, "r²SCAN": 247, "PBEsol": 203, "PBEsol on the mesh": 180}, "axial_b_MHz": {"HSE06": 68.3, "DD-PBE0": 61.5, "r²SCAN": 67.6, "PBEsol": 54.4, "PBEsol on the mesh": 53.8}, "principal_values_in_HSE06_MHz": [395, 190, 189], "axis_of_b_in_HSE06": "0.57 0.58 -0.57", "quadrupole_coupling_eQVzz/h_MHz": {"HSE06": 115, "DD-PBE0": 109, "r²SCAN": 109, "PBEsol": 106, "PBEsol on the mesh": 108}, "η_in_HSE06": 0.03}, {"nucleus": "⁷⁵As", "count": 1, "place_Å": "0.11 -1.36 -0.13", "from_the_nearest_atom_with_the_most_spin_Å": 4.31, "neighbours": "1 Be at 2.29 Å, 2 Ga at 2.47 Å and 1 As at 2.54 Å", "spin_on_each_atom": {"HSE06": 0.177, "DD-PBE0": 0.163, "r²SCAN": 0.178, "PBEsol": 0.148, "PBEsol on the mesh": 0.144}, "spin_in_its_sphere_in_HSE06": {"s": 0.006, "p": 0.093}, "isotropic_a_MHz": {"HSE06": 95.8, "DD-PBE0": 83.3, "r²SCAN": 90.6, "PBEsol": 84.5, "PBEsol on the mesh": 73.9}, "axial_b_MHz": {"HSE06": 62.9, "DD-PBE0": 58.2, "r²SCAN": 63.6, "PBEsol": 52.7, "PBEsol on the mesh": 51.4}, "principal_values_in_HSE06_MHz": [222, 34.2, 31.6], "axis_of_b_in_HSE06": "-0.61 0.51 0.61", "quadrupole_coupling_eQVzz/h_MHz": {"HSE06": 154, "DD-PBE0": 144, "r²SCAN": 146, "PBEsol": 137, "PBEsol on the mesh": 139}, "η_in_HSE06": 0.55}, {"nucleus": "⁷⁵As", "count": 2, "place_Å": "-2.87 1.45 -0.01", "from_the_nearest_atom_with_the_most_spin_Å": 4.13, "neighbours": "3 Ga at 2.48 to 2.49 Å and 1 As at 2.52 Å", "spin_on_each_atom": {"HSE06": 0.135, "DD-PBE0": 0.125, "r²SCAN": 0.135, "PBEsol": 0.113, "PBEsol on the mesh": 0.118}, "spin_in_its_sphere_in_HSE06": {"s": 0.006, "p": 0.067}, "isotropic_a_MHz": {"HSE06": 111, "DD-PBE0": 93.9, "r²SCAN": 107, "PBEsol": 86.2, "PBEsol on the mesh": 101}, "axial_b_MHz": {"HSE06": 45.3, "DD-PBE0": 42.0, "r²SCAN": 45.3, "PBEsol": 37.9, "PBEsol on the mesh": 38.9}, "principal_values_in_HSE06_MHz": [201, 65.7, 65.1], "axis_of_b_in_HSE06": "0.55 -0.58 0.59", "quadrupole_coupling_eQVzz/h_MHz": {"HSE06": 132, "DD-PBE0": 124, "r²SCAN": 126, "PBEsol": 119, "PBEsol on the mesh": 116}, "η_in_HSE06": 0.09}, {"nucleus": "⁶⁹Ga", "count": 1, "place_Å": "4.17 -0.03 -4.18", "from_the_nearest_atom_with_the_most_spin_Å": 10.14, "neighbours": "4 As at 2.45 to 2.46 Å", "spin_on_each_atom": {"HSE06": 0.01, "DD-PBE0": 0.01, "r²SCAN": 0.011, "PBEsol": 0.011, "PBEsol on the mesh": 0.009}, "spin_in_its_sphere_in_HSE06": {"s": 0.004, "p": 0.005}, "isotropic_a_MHz": {"PBEsol": 73.6, "PBEsol on the mesh": 55.2}, "axial_b_MHz": {"HSE06": 1.94, "DD-PBE0": 1.95, "r²SCAN": 2.23, "PBEsol": 1.94, "PBEsol on the mesh": 1.85}, "principal_values_in_HSE06_MHz": [64.6, 59.0, 58.7], "axis_of_b_in_HSE06": "0.43 0.79 -0.43"}, {"nucleus": "⁶⁹Ga", "count": 1, "place_Å": "-7.13 0.00 7.12", "from_the_nearest_atom_with_the_most_spin_Å": 6.13, "neighbours": "4 As at 2.45 to 2.46 Å", "spin_on_each_atom": {"HSE06": 0.007, "DD-PBE0": 0.008, "r²SCAN": 0.008, "PBEsol": 0.008, "PBEsol on the mesh": 0.007}, "spin_in_its_sphere_in_HSE06": {"s": 0.003, "p": 0.003}, "isotropic_a_MHz": {"PBEsol": 52.6, "PBEsol on the mesh": 36.4}, "axial_b_MHz": {"HSE06": 1.48, "DD-PBE0": 1.46, "r²SCAN": 1.62, "PBEsol": 1.42, "PBEsol on the mesh": 1.27}, "principal_values_in_HSE06_MHz": [45.6, 41.3, 41.0], "axis_of_b_in_HSE06": "-0.41 0.82 0.41"}, {"nucleus": "⁶⁹Ga", "count": 1, "place_Å": "7.03 -0.01 -7.04", "from_the_nearest_atom_with_the_most_spin_Å": 14.16, "neighbours": "4 As at 2.45 to 2.46 Å", "spin_on_each_atom": {"HSE06": 0.005, "DD-PBE0": 0.005, "r²SCAN": 0.005, "PBEsol": 0.006, "PBEsol on the mesh": 0.005}, "spin_in_its_sphere_in_HSE06": {"s": 0.002, "p": 0.002}, "isotropic_a_MHz": {"PBEsol": 43.5, "PBEsol on the mesh": 32.6}, "axial_b_MHz": {"HSE06": -0.43, "DD-PBE0": -0.51, "r²SCAN": -0.49, "PBEsol": -0.57, "PBEsol on the mesh": -0.07}, "principal_values_in_HSE06_MHz": [31.8, 31.4, 30.3], "axis_of_b_in_HSE06": "-0.71 0.01 0.71"}], "agreement_between_methods": {"about": "Each is against HSE06. The overlap is 1 − Σ|s − s′|/Σ(|s| + |s′|) over all atoms, and is 1 where their spins are the same. The counts and the mean are over the shells above that have a principal value of 5 MHz or more in HSE06, and the mean is of the changes' sizes, in the principal value whose axis lies nearest to that of HSE06's largest.", "DD-PBE0": {"overlap_of_the_atoms'_spins": 0.94, "shells_with_the_same_sign_of_a": "7 of 7", "same_strongest_shell": true, "mean_change_in_the_largest_principal_value_percent": 11}, "r²SCAN": {"overlap_of_the_atoms'_spins": 0.98, "shells_with_the_same_sign_of_a": "7 of 7", "same_strongest_shell": true, "mean_change_in_the_largest_principal_value_percent": 5}, "PBEsol": {"overlap_of_the_atoms'_spins": 0.89, "shells_with_the_same_sign_of_a": "7 of 7", "same_strongest_shell": true, "mean_change_in_the_largest_principal_value_percent": 22}}, "host_crystal": {"space_group": "F-43m", "primitive_cell_Å": ["2.8340 -2.8341 0.0000", "-2.8340 0.0000 -2.8340", "2.8340 2.8341 0.0000"], "supercell_matrix": [[3, 6, 3], [3, 0, 3], [3, 0, -3]], "nearest_image_Å": 17}, "run_times": ["a rough start in PBEsol or PBEsol+U, an HSE06 relaxation, and the couplings in HSE06 and then in the three other methods, and in PBEsol on a mesh, in VASP (216 atoms): 15,642 s on 32 vCPUs (AMD EPYC)."]}